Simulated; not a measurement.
{"formula": "BaSrAg3", "space_group": "Cmcm", "property": "surface energy and work function", "of": {"face": "(0 1 0)", "termination": "Sr, with Ag at 0.87 Å beneath it as cut"}, "method": {"name": "r²SCAN on a slab", "program": "dft", "known_error": "In our r²SCAN tests, work functions were 0.2 eV too low on average and up to 0.7 (37 faces of 16 crystals), and five elements' mean surface energies within 21% of measurement; compounds' are untested."}, "notes": ["The surface stress is rough: in our test on one face of a metal, it went from 0.8 to 1.9 N/m with the mesh and the thickness.", "The cut breaks 19.0 Sr–Sr (4.20 Å) and 9.5 Sr–Ag (3.54 Å) bonds per nm², for the two new faces together.", "The slab is bare and stoichiometric. A learned potential (PET-OMat) chose its cut and starting positions, from which r²SCAN relaxed it. A reconstruction may have been missed, and no other thickness was tried."], "structure": {"cell": {"a": 4.395, "b": 29.095, "c": 4.79}, "sites": [["Ba", "4c", 0, 0.0726, 0.25], ["Sr", "4c", 0, 0.7958, 0.25], ["Ag", "4c", 0, 0.379, 0.25], ["Ag", "4c", 0, 0.4754, 0.25], ["Ag", "4c", 0, 0.6743, 0.25]], "relaxed_in": "r²SCAN", "starting_structure": "a calculated one from the Alexandria database", "slab": {"atoms": 10, "thickness_A": 14.5, "surface_cell": {"a": 4.39, "b": 4.79, "gamma": 90.0}}}, "values": {"surface_energy_J_per_m2": 0.44, "work_function_eV": 2.63, "tensile_surface_stress_averaged_over_directions_N_per_m": 0.5, "outer_atoms_move_out_from_slab_middle_A": {"Sr": 0.0}}, "ground_state": {"method": "r²SCAN", "program": "dft", "energy_above_hull_meV_per_atom": 7, "magnetic_order": "none"}, "run_times": {"this_property": ["The learned potential PET-OMat, first guess at the structure, which DFT may not use (10 atoms): 11 s on 4 vCPUs (Intel Xeon).", "The learned potential PET-OMat, screening and relaxations of candidate slabs, 3 runs (at most 112 atoms): from 25 s (1 face) to 2.9 min (14 faces) on 16 vCPUs (Intel Xeon), summing to 4.3 min.", "r²SCAN relaxation in a fixed cell, 4 runs (cell with vacuum): from 10 s (10 atoms, 72 k-points, 3 steps) to 55 s (30 atoms, 27 k-points, 4 steps) on 16 vCPUs (AMD EPYC), summing to 2.7 min.", "r²SCAN single point (10 atoms, 156 k-points, cell with vacuum): 47 s on 4 vCPUs (AMD EPYC).", "r²SCAN single point, 6 runs: from 14 s (10 atoms, 728 k-points) to 79 s (30 atoms, 52 k-points, cell with vacuum) on 16 vCPUs (AMD EPYC), summing to 4.9 min.", "Together these used 3.2 vCPU-hours.", "These runs were for 4 cuts of its faces together."]}}